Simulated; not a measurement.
{"formula": "HfPd6Zn", "space_group": "P4/mmm", "property": "relaxed structure and formation energy", "method": {"name": "r²SCAN", "program": "dft", "known_error": "On alloys and other crystals with few anions or none in our tests, it missed measured formation enthalpies by 0.05 eV per atom and volumes by 1.5% on average. Its competing phases and elements may have used any of our builds. Put on one zero, their energies agreed within 0.13 meV per atom in nine of ten, but about one magnetic run in fifty ended in another state."}, "notes": ["A learned potential took the relaxation's first steps, and DFT finished it. No distortion of lower symmetry was looked for, except any that an order of spins or orbitals brings, so the crystal may be unstable against one.", "The values with spin–orbit coupling rest on a further run, with no atom moved. All the others leave it out.", "The hull is built from a list of measured and predicted phases of these elements, in the same method. Most of those were relaxed by a learned potential and then loosely by DFT, which in a few left the potential's cell as it was.", "In our tests the cohesive energies of 22 transition metals missed by 0.4 eV per atom on average, and a compound carries its elements' errors in proportion.", "The states at the Fermi level are averaged over about 0.1 eV.", "A label such as Pd1 counts that element's sites, in the structure's order.", "The formation energy is relative to hcp Hf, fcc Pd (ferromagnetic in r²SCAN, unlike the real metal; the moments lower that metal by about 10 meV per Pd atom) and hcp Zn.", "Our list of phases has no other structure of this formula, so none was compared."], "values": {"formation_energy_eV_per_atom": -0.628, "energy_above_hull_meV_per_atom": 15, "cohesive_energy_eV_per_atom": 4.68, "band_gap_eV": 0.0, "states_at_fermi_level_per_eV_per_atom": 0.61, "unenhanced_sommerfeld_coefficient_mJ_per_K2_per_mol_of_atoms": 1.45, "density_g_per_cm3": 12.05, "volume_Å3_per_atom": 15.2, "magnetic_order": "none", "formation_energy_with_spin_orbit_eV_per_atom": -0.626, "band_gap_with_spin_orbit_eV": 0.0, "states_at_fermi_level_with_spin_orbit_per_eV_per_atom": 0.62, "dimensions_of_bonding": 3, "is_polar": false, "nearest_neighbours_Å": {"Pd–Zn": 2.75, "Pd–Pd": 2.77, "Hf–Pd": 2.78}, "neighbours": {"Hf": "12 Pd (8 at 2.78 and 4 at 2.81 Å) [cuboctahedron]", "Pd1": "8 Pd at 2.77 Å, 2 Hf at 2.81 Å and 2 Zn at 2.81 Å [cuboctahedron]", "Pd2": "2 Zn at 2.75 Å, 8 Pd (4 at 2.77, 2 at 2.78 and 2 at 2.84 Å) and 2 Hf at 2.78 Å [cuboctahedron]", "Zn": "12 Pd (8 at 2.75 and 4 at 2.81 Å) [cuboctahedron]"}, "shortest_distances_of_other_pairs_Å": {"Hf–Hf": 3.86, "Zn–Zn": 3.86, "Hf–Zn": 3.97}, "lowest_mixture_of_other_formulas": [{"formula": "Hf3Pd12Zn", "space_group": "P4/mmm", "share_of_atoms": 0.4, "formation_energy_eV_per_atom": -0.767, "structure_is_by_analogy": true}, {"formula": "HfPd5", "space_group": "Cmmm", "share_of_atoms": 0.3, "formation_energy_eV_per_atom": -0.64, "structure_is_from": "the Materials Project"}, {"formula": "Pd2Zn", "space_group": "Pnma", "share_of_atoms": 0.3, "formation_energy_eV_per_atom": -0.48, "structure_is_from": "the Materials Project"}], "energy_above_that_mixture_meV_per_atom": 15}, "structure": {"cell": {"a": 5.614, "c": 3.86}, "sites": [["Hf", "1a", 0, 0, 0], ["Pd", "2f", 0, 0.5, 0], ["Pd", "4k", 0.2528, 0.2528, 0.5], ["Zn", "1c", 0.5, 0.5, 0]], "relaxed_in": "r²SCAN", "before_relaxation": {"source": "a calculated one from the Alexandria database", "space_group": "P4/mmm", "cell": {"a": 5.623, "c": 3.948}, "sites": [["Hf", "1a", 0, 0, 0], ["Pd", "2f", 0, 0.5, 0], ["Pd", "4k", 0.2515, 0.2515, 0.5], ["Zn", "1c", 0.5, 0.5, 0]]}}, "notes_on_the_results": {"notes": ["The relaxed crystal is itself among the listed phases, one from Alexandria.", "No lower state came from starting with parallel spins."]}, "run_times": {"relaxation_and_ground_state": ["The learned potential PET-MAD, first guess at the structure, which DFT may not use (8 atoms): 12 s on 4 vCPUs (Intel Xeon).", "r²SCAN single point, 5 runs (8 atoms): from 8 s (250 k-points, light settings) to 15 s (700 k-points) on 4 vCPUs (AMD EPYC), summing to 58 s.", "r²SCAN relaxation (8 atoms, 300 k-points, 5 steps): 14 s on 4 vCPUs (AMD EPYC).", "r²SCAN single point with band energies (8 atoms, 350 k-points, bands at 194 k-points): 21 s on 4 vCPUs (AMD EPYC).", "r²SCAN single point with density of states (8 atoms, 200 k-points, 1,600-point k-mesh for the density of states): 13 s on 4 vCPUs (AMD EPYC).", "r²SCAN+SOC single point with density of states (8 atoms, 200 k-points, 1,600-point k-mesh for the density of states): 23 s on 16 vCPUs (AMD EPYC).", "Together these used 14 vCPU-minutes."]}}